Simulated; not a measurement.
{"formula": "Cs3Pa2S7", "space_group": "Cmmm", "property": "relaxed structure and formation energy", "method": {"name": "r²SCAN+rVV10", "program": "dft", "known_error": "On compounds of Pa to Cm in our tests, with or without rVV10, it missed over 50 measured formation enthalpies by 0.07 to 0.08 eV per atom and 147 volumes by 2.2% on average. Its competing phases and elements may have used any of our builds. Put on one zero, their energies agreed within 0.13 meV per atom in nine of ten, but about one magnetic run in fifty ended in another state."}, "notes": ["The values with spin–orbit coupling rest on a further run, with no atom moved. All the others leave it out. With Pa to Cm we haven't tested the coupling's effect on the formation energy against measurement, and it can differ much between functionals and between programs.", "The hull is built from a list of measured and predicted phases of these elements, in the same method. Most of those were relaxed by a learned potential and then loosely by DFT, which in a few left the potential's cell as it was.", "In our tests the cohesive energies of Th to Cm missed by up to 1 eV per atom.", "The states at the Fermi level are averaged over about 0.1 eV.", "A label such as Cs1 counts that element's sites, in the structure's order.", "The formation energy is relative to bcc Cs, tetragonal Pa and orthorhombic S₈.", "Our list of phases has no other structure of this formula, so none was compared.", "Few compounds of Pa have been made, so a missing competing phase is likelier than usual.", "Protactinium has no stable isotope, so this crystal is radioactive."], "values": {"formation_energy_eV_per_atom": -1.676, "energy_above_hull_meV_per_atom": 56, "cohesive_energy_eV_per_atom": 4.81, "band_gap_eV": 0.0, "states_at_fermi_level_per_eV_per_atom": 0.45, "unenhanced_sommerfeld_coefficient_mJ_per_K2_per_mol_of_atoms": 1.05, "density_g_per_cm3": 4.88, "volume_Å3_per_atom": 30.78, "magnetic_order": "none", "formation_energy_with_spin_orbit_eV_per_atom": -1.685, "band_gap_with_spin_orbit_eV": 0.0, "states_at_fermi_level_with_spin_orbit_per_eV_per_atom": 0.45, "dimensions_of_bonding": 3, "is_polar": false, "nearest_neighbours_Å": {"Pa–S": 2.5, "Cs–S": 3.64}, "neighbours": {"Cs1": "12 S (4 at 3.70, 4 at 3.71 and 4 at 3.75 Å) [CsS₁₂ cuboctahedron]", "Cs2": "10 S at 3.64 to 3.90 Å", "Pa": "6 S at 2.50 to 2.67 Å [PaS₆ octahedron]", "S1, S2 and S3": "2 Pa at 2.64 to 2.67 Å (176 to 180° apart) and 4 Cs at 3.64 to 3.75 Å", "S4": "1 Pa at 2.50 Å and 6 Cs (4 at 3.75 and 2 at 3.90 Å)"}, "shortest_distances_of_other_pairs_Å": {"Cs–Cs": 3.96}, "lowest_mixture_of_other_formulas": [{"formula": "CsPaS3", "space_group": "Pm-3m", "share_of_atoms": 0.833, "formation_energy_eV_per_atom": -1.846, "structure_is_from": "Alexandria"}, {"formula": "Cs2S2", "space_group": "Pbam", "share_of_atoms": 0.167, "formation_energy_eV_per_atom": -1.16, "structure_is_by_analogy": true}], "energy_above_that_mixture_meV_per_atom": 56}, "structure": {"cell": {"a": 5.322, "b": 26.312, "c": 5.275}, "sites": [["Cs", "2a", 0, 0, 0], ["Cs", "4i", 0, 0.1942, 0], ["Pa", "4j", 0, 0.3985, 0.5], ["S", "2c", 0.5, 0, 0.5], ["S", "4i", 0, 0.402, 0], ["S", "4j", 0, 0.0987, 0.5], ["S", "4j", 0, 0.3034, 0.5]], "relaxed_in": "r²SCAN+rVV10", "before_relaxation": {"source": "a calculated one from the Alexandria database", "space_group": "Cmmm", "cell": {"a": 5.353, "b": 28.018, "c": 5.317}, "sites": [["Cs", "2a", 0, 0, 0], ["Cs", "4i", 0, 0.1866, 0], ["Pa", "4j", 0, 0.4038, 0.5], ["S", "2c", 0.5, 0, 0.5], ["S", "4i", 0, 0.4062, 0], ["S", "4j", 0, 0.094, 0.5], ["S", "4j", 0, 0.3143, 0.5]]}}, "notes_on_the_results": {"notes": ["DFT reaches this structure both by itself and after a learned potential has taken the relaxation's first steps. No distortion of lower symmetry was looked for, except any that an order of spins or orbitals brings, so the crystal may be unstable against one.", "Through its 6 S, Pa shares corners with 5 Pa (Pa–S–Pa 176 to 180°). That count leaves out Cs.", "The Cs₂S₂ in the mixture lies 13 meV per atom below a measured form, which is in space group Immm (COD 1529661).", "No moments survive from a start with parallel spins."]}, "run_times": {"relaxation_and_ground_state": ["The learned potential PET-MAD, first guess at the structure, which DFT may not use (12 atoms): 14 s on 4 vCPUs (AMD EPYC).", "r²SCAN+rVV10 single point, 3 runs (12 atoms): from 14 s (100 k-points, light settings) to 41 s (36 k-points, spin-polarised) on 4 vCPUs (Intel Xeon), summing to 93 s.", "r²SCAN+rVV10 single point, 2 runs (12 atoms): 10 s (240 k-points) and 11 s (100 k-points, spin-polarised, light settings) on 16 vCPUs (Intel Xeon).", "r²SCAN+rVV10 relaxation, 3 runs (12 atoms): from 6 s (48 k-points, 6 steps) to 16 s (100 k-points, 6 steps) on 16 vCPUs, summing to 28 s.", "r²SCAN+rVV10 single point with band energies (12 atoms, 128 k-points, bands at 123 k-points): 21 s on 16 vCPUs (Intel Xeon).", "r²SCAN+rVV10 single point with density of states (12 atoms, 60 k-points, 480-point k-mesh for the density of states): 23 s on 16 vCPUs (Intel Xeon).", "r²SCAN+rVV10+SOC single point with density of states (12 atoms, 60 k-points, 480-point k-mesh for the density of states): 45 s on 16 vCPUs (Intel Xeon).", "Together these used 44 vCPU-minutes."]}}